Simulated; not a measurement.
{"property": "XPS core-level shifts at a defect", "host": "Hf₀.₅Zr₀.₅O₂ in hafnia's polar orthorhombic form, with Hf and Zr in alternate (001) planes", "formula": "HfZrO4", "space_group": "Pc", "defect": "Sc on a site of Hf next to a vacancy of O", "symbol": "Sc_Hf–v_O(+1)", "charge": 1, "series": ["Core-level shifts of Sc in Hf₀.₅Zr₀.₅O₂ in hafnia's polar orthorhombic form, with Hf and Zr in alternate (001) planes", "Core-level shifts of the host's atoms around a guest on a site of Hf next to a vacancy of O in Hf₀.₅Zr₀.₅O₂ in hafnia's polar orthorhombic form, with Hf and Zr in alternate (001) planes"], "method": "Every value is calculated by DFT, and not measured, in the plane-wave PAW program VASP 6.6.1. The cell has 144 sites, on a lattice from r²SCAN in our DFT code, with one mean-value k-point, a cutoff of 410 eV and the PAW files Hf_sv_GW, O, Sc_sv and Zr_sv. The start is the lowest state of this charge in an earlier search of many sites, shapes and spins, in r²SCAN and HSE06. Its relaxation is in the meta-GGA r²SCAN, as a closed shell. That state's bonds, charges and core levels are used to choose at most three atoms, within 5.5 Å of the defect. On that structure, r²SCAN, the screened hybrid HSE06 and the GGA PBEsol give each one's binding energy as the difference of two total energies (ΔSCF), without and with a whole core hole. Its electron leaves the cell, the valence electrons relax, and the atoms and the other core electrons are held. The hole has no spin, and there is no spin–orbit coupling. Such an energy holds a constant of the PAW file, so only its shift is given, from a reference in the same supercell. Our own code aligns each cell with the perfect one by its far atoms' core levels, and takes out the potential of a charged defect's images, as Kumagai and Oba's point charges (Phys. Rev. B 89, 195205) in the crystal's calculated static permittivity. Bader charges are from critic2, with the smooth valence density summed in the whole density's basins, so they can differ from all-electron ones. The warm-ups start from neutral atoms' density, which in a charged cell draws a harmless warning from VASP's mixer (BRMIX).", "definitions": "A positive shift is to a higher binding energy. It's that between two peaks of one sample, with one Fermi level, in the limit of few defects. A defect that moves the Fermi level also moves all the peaks together, which isn't counted. A charged defect's own potential is counted, with no screening by free carriers or by a nearby defect of the other sign. The initial-state part is from the Kohn–Sham core level in the ground state, and the screening part is the rest, which is negative where the electrons screen the hole better than at the reference. The final state is the one that an SCF with a closed shell reached, and there are no satellites, widths or intensities. Few atoms lie beside a dilute defect, so a shift doesn't show that its peak could be seen. A small v is a vacancy.", "lab_check": "This method missed its lab check, whose mark was a mean miss of 25%. On 36 shifts of a host's atom with one or two known bonds changed, r²SCAN's mean miss was 0.63 eV, or 56% of the measured shifts' mean size (59% in HSE06 and 52% in PBEsol). Of the 34 that were measured at 0.3 eV or more, it gave 33 the right sign and 1 almost no shift, but it gave the smaller shift of Si–H in silicon the wrong sign. All are lines of O, C, Si, Ge or As, so no metal's line was checked, and none was measured at a lone defect in a bulk crystal. They are of the same bond at a surface, at an interface or in a film, where its strain, screening and charge differ. Our shift was too large in 13 of the 14 where our defect was charged (mostly O–H), and too small in 15 of the 22 where it was neutral. On 6 shifts between two forms of a guest, mostly in heavily doped or implanted samples, r²SCAN's mean miss was 2.55 eV (89%), with every sign right. Most of that miss is from two shifts in SiO₂ between forms of opposite charge, which it made about 2.5 times too large.", "known_error": "In our tests in r²SCAN, a cell about twice as large moved 35 shifts at 16 charged defects by a mean 0.02 eV (1.5% of their mean size) and at most 0.08, and 12 shifts at 6 neutral ones by a mean 0.04 eV (6%) and at most 0.15, at a deep defect in silicon. A cutoff of 600 eV with harder PAW files for the light elements moved 20 shifts by a mean 0.01 eV (0.7%). Like atoms' core levels in the perfect cells differ by up to 0.04 eV, and mostly by under 0.01, so a shift of under 0.1 eV means little. Searching 61 defects again, with three times the random moves, found a lower state at 7 of their 183 stable charges (4%).", "notes": ["In our tests on a few gas molecules, this PAW file for Hf, with its frozen core, made Hf 4f shifts from the HfO₂ molecule's line about 0.3 eV (19%) larger than all-electron ΔSCF's in PySCF."], "lines": [{"line": "Sc 2p", "atom": "Sc1", "which": "the defect's own Sc", "neighbours_in_r²SCAN": "6 O at 2.07 to 2.26 Å", "Bader_charge_in_r²SCAN_e": 2.08, "against": "the line of Sc_Hf(-1) in the same crystal", "shift_eV": {"r²SCAN": 0.34, "HSE06": 0.36, "PBEsol": 0.34}, "agreement_between_methods": "The three methods agree on the sign. They span 0.02 eV, or 6% of their mean size.", "parts_in_r²SCAN_eV": {"initial_state": 0.38, "screening": -0.04}, "alignment_and_images_included_in_r²SCAN_eV": 0.24, "reference_sites_in_r²SCAN": [{"neighbours": "7 O at 2.07 to 2.33 Å", "Bader_charge_e": 2.12}]}, {"line": "O 1s", "atom": "O5", "which": "the O whose bonds the defect changes most, or one of several such, which is on or near a site of its own, 2.1 Å from the nearest part of the defect", "neighbours_in_r²SCAN": "1 Hf at 2.05 Å, 1 Sc at 2.13 Å and 1 Zr at 2.18 Å", "Bader_charge_in_r²SCAN_e": -1.35, "against": "the line of O on the same kind of site in the perfect crystal", "shift_eV": {"r²SCAN": 0.12, "HSE06": 0.13, "PBEsol": 0.1}, "shift_from_the_mean_line_of_all_its_sites_eV": {"r²SCAN": -0.1, "HSE06": -0.11, "PBEsol": -0.12}, "agreement_between_methods": "The three methods don't settle the sign, as at least one is within 0.1 eV of zero. They span 0.03 eV, or 26% of their mean size.", "parts_in_r²SCAN_eV": {"initial_state": 0.25, "screening": -0.13}, "alignment_and_images_included_in_r²SCAN_eV": 0.04, "reference_sites_in_r²SCAN": [{"share": 0.25, "neighbours": "2 Hf at 2.12 to 2.24 Å and 2 Zr at 2.15 to 2.26 Å", "Bader_charge_e": -1.34, "shift_from_the_mean_eV": 0.21}, {"share": 0.25, "neighbours": "2 Hf at 2.13 to 2.25 Å and 2 Zr at 2.13 to 2.26 Å", "Bader_charge_e": -1.34, "shift_from_the_mean_eV": 0.23}, {"is_this_atom's": true, "share": 0.25, "neighbours": "2 Hf at 2.04 to 2.13 Å and 1 Zr at 2.17 Å", "Bader_charge_e": -1.32, "shift_from_the_mean_eV": -0.22}, {"share": 0.25, "neighbours": "2 Zr at 2.04 to 2.16 Å and 1 Hf at 2.13 Å", "Bader_charge_e": -1.32, "shift_from_the_mean_eV": -0.22}]}, {"line": "Hf 4f", "atom": "Hf9", "which": "the Hf whose bonds the defect changes most, or one of several such, which is on or near a site of its own, 2.4 Å from the nearest part of the defect", "neighbours_in_r²SCAN": "6 O at 2.00 to 2.23 Å", "Bader_charge_in_r²SCAN_e": 2.6, "against": "the line of Hf in the perfect crystal", "shift_eV": {"r²SCAN": 0.11, "HSE06": 0.14, "PBEsol": 0.11}, "agreement_between_methods": "The three methods agree on the sign. They span 0.03 eV, or 25% of their mean size.", "parts_in_r²SCAN_eV": {"initial_state": 0.08, "screening": 0.03}, "alignment_and_images_included_in_r²SCAN_eV": 0.04, "reference_sites_in_r²SCAN": [{"neighbours": "7 O at 2.04 to 2.25 Å", "Bader_charge_e": 2.66}]}], "structure_in_r²SCAN": {"shape": "One Sc lies on a 7-fold site of Hf, with 6 O at 2.07 to 2.26 Å. A 3-fold site of O is empty, 2.28 Å from the Sc. The empty site of O is of kind 3 of 4, which has 2 Hf at 2.04 to 2.13 Å and 1 Zr at 2.17 Å in the perfect crystal.", "largest_force_eV_per_Å": 0.03, "triplet_above_the_closed_shell_at_this_structure_and_k_point_eV": 4.1, "nearest_and_most_shifted_atoms": {"columns": "atom, x, y and z (Å from the defect's middle), Bader charge (e), and initial-state shift (eV; Hf 4f, O 1s, Sc 2p and Zr 3d) from its own site in the perfect crystal, or for one of the defect's own atoms from its reference", "rows": ["Sc1 0.498 -0.939 0.416 +2.08 +0.38", "O2 1.676 -2.155 1.604 -1.32 +0.19", "O3 -0.983 -1.788 1.606 -1.33 -0.04", "O4 1.525 -2.177 -0.957 -1.34 -0.06", "O5 1.914 0.364 -0.487 -1.35 +0.25", "O6 0.943 0.247 2.138 -1.31 -0.03", "O7 -1.172 2.973 -0.944 -1.36 +0.52", "O8 -1.141 -1.669 -0.957 -1.36 +0.06", "Hf9 -2.425 2.025 0.400 +2.60 +0.08", "Zr10 0.150 2.033 -2.411 +2.63 +0.18", "O11 -3.027 0.307 -0.452 -1.33 +0.26", "O12 -1.628 0.896 1.945 -1.33 +0.37", "O13 -1.649 0.965 -2.951 -1.33 +0.15", "O14 1.407 2.952 -0.995 -1.34 +0.22", "O15 0.910 0.266 -3.001 -1.31 +0.14", "O16 -1.030 3.328 1.558 -1.35 +0.16", "O17 -0.966 3.375 -3.529 -1.33 +0.27", "O18 -3.672 2.993 1.623 -1.32 +0.39", "O19 1.665 2.965 -3.558 -1.33 +0.36", "Zr20 -2.556 4.320 -2.203 +2.67 +0.40"]}, "references": {"Sc_Hf(-1)": "One Sc lies on a 7-fold site of Hf, with 7 O at 2.07 to 2.33 Å."}, "primitive_cell_Å": ["0.0000 5.0511 0.0000", "-0.0077 0.0000 5.0781", "5.2654 0.0000 -0.0080"], "supercell_matrix": [[-2, 1, -1], [1, -2, -1], [-1, -2, 1]], "nearest_image_Å": 12.5}, "run_times": ["r²SCAN relaxation in VASP, with core levels and a triplet's single point, 2 runs (143 to 144 atoms): 916 to 953 s each on 16 vCPUs (Intel Xeon).", "r²SCAN relaxation of the perfect cell in VASP, with core levels (144 atoms): 748 s on 16 vCPUs (AMD EPYC).", "r²SCAN single point in VASP, and its Bader charges in critic2, 3 runs (143 to 144 atoms): 243 to 280 s each on 16 vCPUs (AMD EPYC, Intel Xeon).", "r²SCAN single points without a core hole and with each, in VASP, from a semilocal warm-up, 4 runs (143 to 144 atoms): 438 to 2,496 s each on 16 vCPUs (AMD EPYC).", "HSE06 single point without a core hole, in VASP, from a semilocal warm-up, 3 runs (143 to 144 atoms): 1,276 to 1,578 s each on 16 vCPUs (AMD EPYC).", "HSE06 single point with a core hole, in VASP, from a semilocal warm-up, 9 runs (143 to 144 atoms): 953 to 1,647 s each on 16 vCPUs (AMD EPYC, Intel Xeon).", "PBEsol single points without a core hole and with each, in VASP, from a semilocal warm-up, 4 runs (143 to 144 atoms): 208 to 1,008 s each on 16 vCPUs (AMD EPYC, Intel Xeon).", "PBEsol single point without a core hole, in VASP, from a semilocal warm-up (144 atoms): 122 s on 16 vCPUs (AMD EPYC)."]}